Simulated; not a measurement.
{"step": "O–H → H on another O, sought towards the channel's middle, in a cell of charge +1", "site": "one of the stack's own O atoms", "place": "1.6 Å into the amorphous SiO₂ from interface 1, amorphous InGaZnO₄ under amorphous SiO₂", "stack": "amorphous SiO₂ on amorphous InGaZnO₄", "series": ["a proton's hop in amorphous SiO₂, towards the channel's middle, in a stack of amorphous SiO₂ on amorphous InGaZnO₄, by its depth at interface 1, amorphous InGaZnO₄ under amorphous SiO₂"], "model": "The clean cell has 245 atoms and is 11.0 × 11.0 Å in the plane. It repeats 14 Å of amorphous InGaZnO₄ and 12 Å of amorphous SiO₂, with no vacuum. The periodic stack has 14 Å of amorphous InGaZnO₄ and 12 Å of amorphous SiO₂, with two abrupt interfaces and no hydrogen. Both glasses were melted and quenched together, with walls to keep their cations from mixing, on the learned potential NEP89, and then annealed on the learned potential PET-MAD, while a restraint kept the layers from polarising along the normal. This one was chosen from 8 that r²SCAN relaxed, by their energies, gaps, built-in fields and odd coordinations. r²SCAN aged it by keeping whichever of 644 local disturbances lowered it, and relaxed its atoms and its period at a fixed area. The disorder of so small a cell leaves a built-in field of about 0.6 V/nm in the amorphous SiO₂, in r²SCAN. It is one model of many possible local structures.", "method": "Plane-wave PAW DFT in our DFT code, with waves that fade out about a cutoff of 510 eV and end at 561, the one k-point (¼, ¼, ¼) and 0.01 eV of Gaussian smearing. A model of springs sketched routes for this step, with its possible partners and the sides from which they meet. A learned potential followed those, and proposed 4 routes. The meta-GGA r²SCAN took a single point at each one's top, and relaxed the ends of each, with all atoms free in a fixed lattice. It ran a climbing-image nudged elastic band of five inner images on 1 of them. The screened hybrid HSE06 then relaxed that route's ends and band again. The values in the double range-separated hybrid HISS are single points on HSE06's structures. A charge's periodic images are removed by this study's own solution of Komsa and Pasquarello's model for layered dielectrics. A band edge is the bulk's in the same functional, lined up by the potential in its layer. Every functional's start, top and end were solved with a search for lower electronic states. This is one step at one site of one model, and another mechanism can be lower. The energies have no vibrations, tunnelling or temperature.", "known_errors": "Against 10 measured activation energies of H₂'s reaction with dangling bonds and of the H's loss, with zero-point terms, HSE06 was 0.35 eV off on average (16% of their size). That missed our marks, but beat predicting no change between like cases. The others' mean misses were: HISS 0.36 eV (17%), r²SCAN 0.39 eV (18%). At the Si and Ge of a channel, its barriers counted from H₂ in the gas were on average 0.33 eV too low (21%), and its energies to free an H atom 0.48 eV too high (18%). Some of the measured barriers count from H₂ dissolved in the oxide, which could move that first error by 0.1 eV (6%) either way. Those are all in Si, SiGe, SiC or SiO₂, and no other material's, passivant's or step's energy was checked. In 162 cases drawn at random, a wider search from another seed found a top over 0.1 eV lower in r²SCAN for 11, by up to 1.05 eV (65% of its barrier). In 124 cases, VASP's r²SCAN barrier on the same structures differed by 0.01 eV on average (0.9%).", "conventions": "The reaction energy is the end's less the start's. Each is this route's own local minimum, with the reactants or the products side by side, and their lowest form can lie well under it. Atoms keep their numbers in the clean stack, but for added ones and the site's own H, which follow those, and z runs across the layers. Each near atom is given in one periodic image, so a bond may cross the cell's edge. An IAO charge is an atom's charge in our DFT code's intrinsic atomic orbitals. This thin cell's gap is wider than the bulk's, so it can hold a carrier on atoms that it would leave in a thick layer.", "bonds_in_HSE06": {"broken": ["O105–H246"], "formed": ["Zn56–O105", "O63–H246"]}, "barrier_eV": {"HSE06": 0.17, "HISS": 0.18, "r²SCAN": 0.19}, "reverse_barrier_eV": {"HSE06": 0.53, "HISS": 0.53, "r²SCAN": 0.56}, "reaction_energy_eV": {"HSE06": -0.37, "HISS": -0.35, "r²SCAN": -0.37}, "agreement_of_the_functionals": {"spread_of_the_barrier": "0.02 eV, or 12% of HSE06's barrier", "all_give_the_reaction_energy_one_sign": true}, "paths": {"HSE06": {"distance_along_it_angstrom": [0.0, 0.54, 1.03, 1.56, 2.12, 2.87, 3.54], "uncorrected_energy_eV": [0.0, 0.04, 0.11, 0.2, -0.19, -0.31, -0.34], "lengths_angstrom": {"Zn56–O105": [2.85, 2.83, 2.81, 2.77, 2.75, 2.44, 2.2], "O63–H246": [2.8, 2.33, 1.87, 1.34, 0.99, 0.97, 0.97], "O105–H246": [0.97, 0.97, 0.99, 1.14, 1.72, 2.09, 2.4]}}, "r²SCAN": {"distance_along_it_angstrom": [0.0, 0.84, 1.58, 2.1, 2.62, 3.15, 3.7], "uncorrected_energy_eV": [0.0, 0.08, 0.22, -0.14, -0.25, -0.32, -0.35], "lengths_angstrom": {"Zn56–O105": [2.83, 2.81, 2.76, 2.75, 2.56, 2.32, 2.16], "O63–H246": [2.8, 2.09, 1.35, 1.0, 0.98, 0.97, 0.97], "O105–H246": [0.97, 0.98, 1.15, 1.69, 1.97, 2.22, 2.46]}}}, "hydrogen's_vibrations_in_r²SCAN": {"moving_atoms_with_all_others_held": ["H246"], "harmonic_modes_per_cm": {"start": [408, 1128, 3532], "top": [303, 1325, 1538], "end": [577, 1086, 3521]}, "note": "The top's unstable mode needs atoms that are held here, so it isn't among these, and the top's zero-point term keeps a mode too many.", "zero_point_energy_to_add_eV": {"barrier": {"H": -0.118, "D": -0.083}, "reverse_barrier": {"H": -0.125, "D": -0.089}, "reaction_energy": {"H": 0.007, "D": 0.005}}}, "rates": {"about": "Estimates as (kT/h) exp(−barrier/kT), with any zero-point term above, and with no entropy or tunnelling. They are for atoms that already lie as at that end, so the supply of a reactant isn't in them. A barrier under 0.15 eV has none, nor has a path with no top between its ends, or an end that is held or that lies over a dip. The isotope ratio is from the harmonic partition functions of the modes above. An error of 0.1 eV is a factor of 18 at 125 °C, and of 6 at 400 °C.", "reverse at 125 °C": {"log10_per_second": {"HSE06": 7.8, "HISS": 7.8, "r²SCAN": 7.4}, "spread_in_decades": 0.4, "rate_over_that_with_D_for_every_moving_H": 2.7}, "reverse at 400 °C": {"log10_per_second": {"HSE06": 10.1, "HISS": 10.1, "r²SCAN": 9.9}, "spread_in_decades": 0.2, "rate_over_that_with_D_for_every_moving_H": 1.7}}, "electrons_in_HSE06": {"gap of amorphous InGaZnO₄, eV": 2.62, "start": {"iao_charges": {"H246": 0.46, "O63": -1.01, "O105": -0.75}}, "top": {"iao_charges": {"H246": 0.38, "O63": -0.95, "O105": -0.8}}, "end": {"iao_charges": {"H246": 0.42, "O63": -0.82, "O105": -0.96}}}, "ends_in_HSE06": {"start": [{"atom": "H246", "bonds_angstrom": {"O105": 0.971}}, {"atom": "O63", "bonds_angstrom": {"Si165": 1.625, "Zn56": 1.936, "In36": 2.151}, "bond_angles_degrees": [94.9, 119.9, 132.8]}, {"atom": "O105", "bonds_angstrom": {"H246": 0.971, "Si174": 1.765, "Si149": 1.787}, "bond_angles_degrees": [111.8, 117.3, 130.9]}], "end": [{"atom": "H246", "bonds_angstrom": {"O63": 0.97}}, {"atom": "O63", "bonds_angstrom": {"H246": 0.97, "Si165": 1.716, "Zn56": 2.166, "In36": 2.413}, "bond_angles_degrees": [87.8, 104.0, 105.1, 106.1, 120.1, 130.5]}, {"atom": "O105", "bonds_angstrom": {"Si174": 1.65, "Si149": 1.681, "Zn56": 2.202}, "bond_angles_degrees": [90.9, 113.2, 135.6]}]}, "near_atoms_in_HSE06_angstrom": {"start": {"H246": [-0.23, -0.16, 1.17], "O105": [-0.72, -0.9, 0.78], "O63": [0.82, 0.78, -1.25], "Si174": [0.35, -2.21, 0.27], "Zn56": [-1.03, 0.45, -1.71], "Si149": [-2.49, -0.73, 0.65], "O243": [0.65, -2.04, -1.29], "Si165": [1.3, 2.27, -0.8], "O177": [0.8, 2.37, 0.76], "O194": [-2.65, 0.31, -0.57], "O116": [1.63, -1.89, 1.16], "In36": [1.62, -0.66, -2.64], "O130": [-0.47, -0.34, -3.38], "O200": [-2.89, -0.07, 2.05], "O244": [-0.39, -3.56, 0.64], "O107": [-2.95, -2.2, 0.43], "O64": [0.42, 3.46, -1.52], "O212": [2.83, 2.48, -1.19], "O67": [-2.0, 2.0, -2.33], "O97": [2.05, -0.55, 3.29], "O66": [3.67, -0.69, -1.58], "O209": [2.86, 0.45, -3.88]}, "top, those over 0.1 Å from the start": {"H246": [0.0, 0.0, 0.0], "O105": [-0.62, -0.8, 0.52], "O63": [0.63, 0.68, -0.96], "Zn56": [-1.14, 0.49, -1.88], "Si149": [-2.36, -0.68, 0.6], "O243": [0.77, -2.12, -1.3], "Si165": [1.24, 2.21, -0.69], "O177": [0.88, 2.45, 0.87], "O200": [-2.77, -0.05, 2.02], "O64": [0.36, 3.36, -1.48], "O212": [2.73, 2.3, -1.2], "O67": [-2.06, 2.05, -2.42]}, "end, those over 0.1 Å from the start": {"H246": [1.11, 0.33, -0.18], "O105": [-0.89, -0.9, 0.33], "O63": [0.93, 0.8, -1.01], "Si174": [0.22, -2.12, 0.19], "Zn56": [-1.11, 0.28, -1.51], "Si149": [-2.54, -0.82, 0.62], "O243": [0.78, -2.07, -1.32], "Si165": [1.36, 2.44, -0.73], "O177": [0.89, 2.54, 0.82], "O194": [-2.92, 0.22, -0.59], "O116": [1.45, -1.74, 1.16], "In36": [1.64, -0.74, -2.72], "O130": [-0.45, -0.34, -3.23], "O107": [-3.17, -2.25, 0.52], "O67": [-1.93, 1.93, -2.17]}}, "other_routes_in_r²SCAN": ["Its start relaxed to the end's bonds, or most of the way.", "Its start relaxed to the end's bonds, or most of the way.", "Its start relaxed to the end's bonds, or most of the way."], "run_times": ["r²SCAN relaxation in our DFT code (245 atoms): 102 s on 16 vCPUs (AMD EPYC).", "r²SCAN single point with a search for lower states in our DFT code, 4 runs (245 to 246 atoms): 126 to 154 s each on 16 vCPUs (AMD EPYC).", "sketches of the reaction's routes from a model of springs: 4 s on 2 vCPUs (AMD EPYC).", "searches for saddles and their ends with a learned potential, and not DFT (246 atoms): 20 s on one shared H100.", "r²SCAN single point in our DFT code, 4 runs (246 atoms): 36 to 52 s each on 16 vCPUs (AMD EPYC).", "r²SCAN relaxation of a reaction's end in our DFT code, 8 runs (246 atoms): 79 to 159 s each on 16 vCPUs (AMD EPYC).", "r²SCAN elastic band in our DFT code (246 atoms): 752 s on 16 vCPUs (AMD EPYC).", "HSE06 relaxation in our DFT code (245 atoms): 22 s on one H200.", "HSE06 single point with a search for lower states in our DFT code (245 atoms): 39 s on one H200.", "HSE06 relaxation of a reaction's end in our DFT code (246 atoms): 23 s on one H200.", "HSE06 relaxation of a reaction's end in our DFT code (246 atoms): 15 s on one H100.", "HSE06 elastic band in our DFT code (246 atoms): 100 s on one H100.", "HSE06 single point with a search for lower states in our DFT code, 3 runs (246 atoms): 37 s each on one H100.", "HISS single point with a search for lower states in our DFT code, 4 runs (245 to 246 atoms): 50 to 62 s each on one H200.", "r²SCAN displacements of hydrogen in our DFT code, 3 runs (246 atoms): 141 to 160 s each on 16 vCPUs (AMD EPYC)."]}